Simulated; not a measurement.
{"formula": "CaZrO3", "space_group": "R3c", "property": "second-order optical susceptibility", "method": {"name": "r²SCAN perturbation theory to third order, for the electrons at low frequency with the ions held", "program": "The DFT code, with our own scripts for the figures over directions", "known_error": "In our tests on 17 crystals with gaps over 1.5 eV in r²SCAN, a main entry was typically 15% from the one measured with infrared light and at worst 3 times it, in NaNO₂, and small entries were far rougher."}, "notes": ["The response has local fields but no excitons, and keeps r²SCAN's own gap, which is about 5.1 eV on its k-mesh, though a mesh can miss the band edges.", "d is half of χ⁽²⁾, in Voigt's notation with x along a and z along c. Symmetry, and Kleinman's at low frequency, gives the entries that aren't listed, and all change sign in the inverted crystal.", "A powder's d is Kurtz and Perry's root mean square over orientations, which ignores phase matching. The largest d is a size, without its sign.", "The remaining notes are on the crystal's structure and ground state.", "The gap in r²SCAN is typically 20 to 30% too narrow, by our tests."], "values": {"powder_d_pm_per_V": 2.88, "largest_d_with_pump_and_harmonic_polarised_alike_pm_per_V": 6.14, "light_polarised_for_that_d": "along c", "d_pm_per_V": {"d33": -6.14, "d22": 1.66, "d31": -0.12}, "refractive_indices_for_light_polarised": {"across c": 2.047, "along c": 2.007}, "miller_ratio_pm_per_V": 0.093}, "measured": ["Measured on CaZrO3 (orthorhombic perovskite, Pnma): refractive index 2.05 (at 589 nm, least principal value).", "Measured on CaZrO3 (orthorhombic perovskite, Pnma): refractive index 2.06 (at 589 nm, greatest principal value)."], "structure": {"cell": {"a": 5.653, "c": 14.361}, "sites": [["Ca", "6a", 0, 0, 0], ["Zr", "6a", 0, 0, 0.2253], ["O", "18b", 0.075, 0.3481, 0.2942]], "relaxed_in": "r²SCAN", "starting_structure": "a calculated one from the Open Quantum Materials Database"}, "ground_state": {"method": "r²SCAN", "program": "dft", "energy_above_hull_meV_per_atom": 12, "magnetic_order": "none"}, "notes_on_the_results": {"notes": ["Miller's ratio is the powder's d over the cube of the mean linear susceptibility. The run bounds its own numerical error at 0.01 pm/V in an entry of d.", "The remaining notes are on the crystal's structure and ground state.", "The crystal lies 12 meV per atom above another structure of this formula, a measured one (COD 1532747) in space group Pnma."]}, "run_times": {"this_property": ["r²SCAN DFPT Raman tensors and χ⁽²⁾ with their ground state (10 atoms, 3×3×3 k-mesh, 4×4×4 k-mesh for the density and further k-points of its own for the field's response): 24 s on 16 vCPUs (AMD EPYC)."]}}